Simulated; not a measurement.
{"formula": "AgSn2SbSe4", "space_group": "P2/m", "property": "Mössbauer parameters", "of": {"nucleus": "119Sn"}, "method": {"name": "r²SCAN+rVV10", "program": "dft", "known_error": "In our tests its isomer shifts missed 27 measured ones by 0.12 mm/s on average, and its splittings were typically a quarter off, and too large for tin(II)."}, "notes": ["The parameters are for atoms at rest. Velocities are for the γ ray of 23.87 keV. The splitting has the sign of eQVzz, for the excited level's tabulated quadrupole moment Q of −132 mb (Stone, IAEA, INDC(NDS)-0833, 2021). A site's number counts its element's sites in the structure's order.", "The isomer shift is against CaSnO₃ or SnO₂, from the density at the nucleus by a straight line that is fitted to the measured shifts of 27 sites. How well it ranks similar crystals hasn't been tested.", "Spin–orbit coupling is left out, which can move the gradients at and beside Sn and Sb. In our tests it moved some heavy elements' by next to nothing, and Bi's in Bi₂Se₃ by over half.", "The remaining notes are on the crystal's structure and ground state.", "r²SCAN+rVV10 puts Cu's and Ag's filled d levels too high, so such a compound's gap is typically 0.6 to 1.1 eV too narrow, and can close."], "values": {"sites": {"Sn1": {"isomer_shift_mm_per_s": 3.4, "quadrupole_splitting_mm_per_s": 0.14, "Vzz_1e21_V_per_m2": -1.65, "asymmetry": 0.22, "Vzz_axis": "at 25° to its shortest bond (to Se)"}, "Sn2": {"isomer_shift_mm_per_s": 3.72, "quadrupole_splitting_mm_per_s": -0.16, "Vzz_1e21_V_per_m2": 1.87, "asymmetry": 0.28, "Vzz_axis": "towards a neighbouring Se"}}, "mean_isomer_shift_mm_per_s": 3.56}, "structure": {"cell": {"a": 7.079, "b": 4.188, "c": 7.126, "beta": 109.4}, "sites": [["Ag", "1a", 0, 0, 0], ["Sn", "1e", 0.5, 0.5, 0], ["Sn", "1g", 0.5, 0, 0.5], ["Sb", "1f", 0, 0.5, 0.5], ["Se", "2m", 0.2392, 0, 0.7535], ["Se", "2n", 0.2393, 0.5, 0.2441]], "relaxed_in": "r²SCAN+rVV10", "starting_structure": "a calculated one from the Alexandria database"}, "ground_state": {"method": "r²SCAN+rVV10", "program": "dft", "energy_above_hull_meV_per_atom": 51, "magnetic_order": "none"}, "notes_on_the_results": {"notes": ["At Sn1, a coarser mesh of k-points changes the quadrupole splitting by 0.01 mm/s.", "By Löwdin's projections, Sn1's valence shell holds 1.81 s and 1.82 p electrons, of which the p orbital along the axis of Vzz holds 0.61 electrons, and the two across it 0.60 each on average; Sn2's valence shell holds 1.90 s and 1.75 p electrons, of which the p orbital along the axis of Vzz holds 0.57 electrons, and the two across it 0.59 each on average. These counts move charge from anions to cations, so they compare only between sites with like neighbours, and to about 0.03 electron. In our tests an imbalance of under 0.2 electron followed the gradient poorly. In a few test crystals an s electron was worth about +3.6 mm/s of shift, and a p electron −0.4."]}, "run_times": {"this_property": ["r²SCAN+rVV10 single point with electric field gradients, 2 runs (8 atoms): 23 s (972 k-points) and 33 s (1,920 k-points) on 16 vCPUs (AMD EPYC).", "r²SCAN+rVV10 single point (8 atoms, 420 k-points): 16 s on 16 vCPUs (AMD EPYC).", "Together these used 19 vCPU-minutes."]}}